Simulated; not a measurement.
{"formula": "Mn3FeCo4", "space_group": "P4/mmm", "property": "Bader charges", "method": {"name": "r²SCAN, with Bader's analysis of the density", "program": "our DFT code", "known_error": "In our tests on over 100 crystals, our DFT code's and VASP's mean charges of an element differed by 0.01 e in the median, and by about 0.3 e at most, in perchlorates, where our DFT code's match a calculation with all the electrons."}, "notes": ["Sites are numbered by element in the order of the structure's list, and are given only where an element's atoms differ by 0.05 e or more.", "A Bader charge is not an oxidation state: in a salt it's usually smaller, and in an alloy it also counts how the atoms share the space.", "Our own script averages the atoms' charges, and gives any maximum of the density on a bond between two like atoms of a non-metal or metalloid to those atoms.", "Electrons between the atoms, as in an electride, count as an atom's unless the density has a maximum there.", "The remaining notes are on the crystal's structure and ground state.", "r²SCAN puts the magnetic metals Cr, Fe and Co too low in energy beside many of their compounds, so one that has been made can seem unstable, most of all where that element is among its competing phases.", "r²SCAN can give a metal moments that are too large, or that the real one lacks, and can choose the wrong order.", "r²SCAN's large moments on Mn made several metals' volumes over 5% too large in our tests."], "values": {"mean_charges_e": {"Mn": 0.47, "Fe": 0.27, "Co": -0.42}, "charges_of_unlike_sites_e": {"Co1": -0.48, "Co2": -0.36}, "mean_basin_volumes_Å3": {"Mn": 10.6, "Fe": 10.8, "Co": 12.3}}, "structure": {"cell": {"a": 2.84, "c": 11.39}, "sites": [["Mn", "1a", 0, 0, 0], ["Mn", "2g", 0, 0, 0.2495], ["Fe", "1b", 0, 0, 0.5], ["Co", "2h", 0.5, 0.5, 0.1241], ["Co", "2h", 0.5, 0.5, 0.3789]], "relaxed_in": "r²SCAN", "starting_structure": "a calculated one from the Alexandria database"}, "ground_state": {"method": "r²SCAN", "program": "our DFT code", "energy_above_hull_meV_per_atom": 48, "magnetic_order": "ferromagnetic"}, "run_times": {"this_property": ["Our DFT code, r²SCAN single point with Bader charges (8 atoms, 864 k-points, spin-polarised): 58 s on 4 vCPUs (AMD EPYC)."]}}